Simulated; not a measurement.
{"material": "Pm-3m TmIn₃(100) on P6₃/mmc Ti(10-10)", "family": "joints between two conductors", "design": {"substrate": "Ti", "film": "TmIn3", "fit": 1}, "method": "One abrupt interface between two stoichiometric slabs in vacuum, at 0 K, with the film strained to the substrate. Indices are on the axes of each space group's standard setting. Each crystal was relaxed beforehand in r²SCAN+rVV10 in VASP. The learned potential PET-MAD ranked its faces and endings, and with D3 chose the arrangement, and but for magnetic metals and some other magnets set the film's thinning and inner displacements and each slab's far face, which DFT holds as they are. r²SCAN+rVV10 in our DFT code (PAW, 480 eV, dipole correction) relaxed up to 6 Å on each side of the interface, and the same atoms of each slab alone, for up to three pairs of endings. The values are those of the pair with the highest work of separation less the cost of its two cuts, which is the potential's less what the bare slabs gain in DFT.", "check_against_measurements": {"summary": "The works were compared with published values for 30 pairs. The 6 pairs of solid elements, whose values rest on estimated surface energies, were 0.27 J/m² off (root mean square), but the 24 of a metal on a carbide, nitride or boride, mostly measured as liquid drops and then raised by 28% (the median by which the solid metals' calculated surface energies exceed their liquids' measured surface tensions), were 1.3 J/m² too high on average, and their differences hardly beat predicting none (1.15 against 1.26 J/m²). The work functions of 41 faces, nearly all of elements, were 0.31 eV off, and 0.11 eV too low on average. Works between other compounds, and the distance, are unchecked. About a fifth of the library was added after this comparison: most of its magnets, ordered alloys and semimetals, every crystal of over 24 atoms, and those with Pr, Nd or a noble gas.", "properties": {"work of separation": {"bar": "missed, with an error in a change of 1.18 J/m², against a bar of 0.45 and 1.44 for predicting no change", "least_change_taken_as_resolved": "1.45 J/m²"}, "contact potential": {"bar": "missed, with an error in a change of 0.41 eV, against a bar of 0.30 and 0.82 for predicting no change", "least_change_taken_as_resolved": "0.45 eV"}}}, "known_limit": "Where our DFT code holds a lanthanide's 4f shell in the core, it uses pslibrary's PAW files with an added f projector. That projector was set by agreement with VASP, so a repeat in VASP isn't wholly independent.", "warnings": ["The 4f electrons of Tm are held in the core, as for a trivalent atom, by pslibrary's PAW files with an added f projector that was set by agreement with VASP.", "Nothing tests how far the two crystals would react in time, or whether this interface could be grown. Other faces, endings or oxygen contents can give very different values."], "substrate": {"formula": "Ti", "space_group": "P6_3/mmc", "lattice_lengths_A": [2.93, 2.93, 4.638], "face": "(10-10)", "cells_in_the_ending": 1, "outer_planes_before_relaxing": "Ti, Ti at 0.8 Å, Ti at 2.5 Å", "bare_work_function_eV": 3.95}, "film": {"formula": "TmIn3", "space_group": "Pm-3m", "lattice_lengths_A": [4.554, 4.554, 4.554], "face": "(100)", "cells_in_the_ending": 1, "outer_planes_before_relaxing": "In₂, TmIn at 2.3 Å", "on_the_relaxed_bare_face": "each element's outermost atom lies at a depth of 0.0 Å for In and 2.5 Å for Tm", "note": "The lattice lengths are the unstrained crystal's, and the bare levels the strained film's.", "bare_work_function_eV": 4.26}, "fit": "2 cells of TmIn₃(100) on 3 of Ti(10-10), with [010] along [0001], in 40.8 Å² and 54 atoms; the film is strained by +1.8% and −3.5% in the plane and +1.0% along its normal", "values": {"work_of_separation_J_per_m2": 2.9, "shortest_distance_across_A": 2.72, "contact_potential_eV": 0.31}, "standard_errors": {"work_of_separation_J_per_m2": 0.05, "contact_potential_eV": 0.32, "shortest_distance_across_A": 0.01}, "definitions": {"work_of_separation_J_per_m2": "The energy to part the interface into two relaxed slabs, with the film still strained.", "shortest_distance_across_A": "The shortest distance between an atom of the substrate and one of the film.", "contact_potential_eV": "The film's work function less the substrate's, on the bare faces that join.", "standard_errors": "Rough allowances for tied endings, a field in a slab, charge in r²SCAN's bands or a semimetal's gap on the k-mesh. They aren't statistical, and leave out the method's own error."}, "search": ["the learned potential PET-MAD, with D3's dispersion, relaxed 32 placings of 2 pairs of endings, and has a work of separation of 2.91 J/m² for this one", "Ti ends, before relaxing and in one cell of its face, in Ti, Ti at 0.8 Å, Ti at 2.5 Å", "TmIn₃ ends, before relaxing and in one cell of its face, in In₂, TmIn at 2.3 Å", "the potential has no spin, and was given Y in place of Tm"], "other_endings": ["in the same DFT with TmIn₃ ending in TmIn, In₂ at 2.3 Å, which ranks 0.08 J/m² behind: contact potential −0.34 eV and work of separation 2.80 J/m², with a bare work function of 3.61 eV for TmIn₃ and In–Ti nearest across (its joined cell's furthest atom, of Tm, moved 0.24 Å)", "another pair of endings ties with the first, in this ranking or in the potential's alone, so its values could have come first"], "bonding": "shortest distance across 2.72 Å (In–Ti, the film's atom first); contacts within 1.17 times their covalent radii and 0.7 Å of both atoms' shortest: In–Ti 31.9 per nm² at 2.72–3.30 Å", "structure": {"cell_A": [[0.0, 4.638, 0.0], [-8.79, 0.0, 0.0], [0.0, 0.0, 38.4]], "symbols": "Ti Ti Ti Ti Ti Ti Ti Ti Ti Ti Ti Ti Ti Ti Ti Ti Ti Ti Ti Ti Ti Ti Ti Ti Ti Ti Ti Ti Ti Ti Tm In In In Tm In In In Tm In In In Tm In In In Tm In In In Tm In In In", "substrate_atoms": 30, "positions_from_the_learned_potential_A": [[-2.94, 3.48, 6.91], [-4.4, 1.16, 7.71], [-4.4, 3.48, 9.3], [-5.86, 1.16, 10.11], [-2.93, 3.48, 11.8], [-4.39, 1.16, 12.65], [-4.3, 3.47, 14.34], [-5.74, 1.16, 15.05], [-2.87, 3.49, 17.28], [-4.65, 1.17, 17.79], [-0.01, 3.48, 6.91], [-1.47, 1.16, 7.71], [-1.47, 3.48, 9.3], [-2.93, 1.16, 10.11], [-0.0, 3.48, 11.8], [-1.46, 1.16, 12.65], [-1.5, 3.47, 14.35], [-2.91, 1.17, 15.42], [-0.05, 3.46, 16.71], [-1.1, 1.16, 17.78], [-5.87, 3.48, 6.91], [-7.33, 1.16, 7.71], [-7.33, 3.48, 9.3], [-0.0, 1.16, 10.11], [-5.86, 3.48, 11.8], [-7.32, 1.16, 12.65], [-7.29, 3.48, 14.39], [-0.08, 1.16, 15.06], [-5.69, 3.47, 16.72], [-7.28, 1.11, 17.1], [-5.05, 1.2, 31.35], [-2.85, 3.52, 31.49], [-2.85, 1.2, 29.09], [-5.05, 3.52, 29.1], [-5.05, 1.2, 26.74], [-2.85, 3.52, 26.74], [-2.85, 1.2, 24.43], [-5.06, 3.52, 24.4], [-5.08, 1.2, 22.12], [-2.85, 3.51, 22.11], [-2.86, 1.18, 19.94], [-5.03, 3.5, 19.61], [-0.66, 1.2, 31.35], [-7.25, 3.52, 31.49], [-7.25, 1.2, 29.09], [-0.65, 3.52, 29.1], [-0.65, 1.2, 26.74], [-7.24, 3.52, 26.74], [-7.25, 1.2, 24.42], [-0.65, 3.52, 24.4], [-0.63, 1.2, 22.11], [-7.25, 3.52, 21.97], [-7.25, 1.21, 19.79], [-0.68, 3.5, 19.59]], "relaxed_positions_A": [[-2.94, 3.48, 6.91], [-4.4, 1.16, 7.71], [-4.4, 3.48, 9.3], [-5.86, 1.16, 10.11], [-2.93, 3.48, 11.8], [-4.39, 1.16, 12.65], [-4.41, 3.48, 14.38], [-5.85, 1.17, 15.24], [-2.95, 3.48, 16.96], [-4.41, 1.2, 17.83], [-0.01, 3.48, 6.91], [-1.47, 1.16, 7.71], [-1.47, 3.48, 9.3], [-2.93, 1.16, 10.11], [0.0, 3.48, 11.8], [-1.46, 1.16, 12.65], [-1.53, 3.48, 14.34], [-2.96, 1.16, 15.25], [-0.01, 3.47, 16.61], [-1.33, 1.17, 17.52], [-5.87, 3.48, 6.91], [-7.33, 1.16, 7.71], [-7.33, 3.48, 9.3], [-0.0, 1.16, 10.11], [-5.86, 3.48, 11.8], [-7.32, 1.16, 12.65], [-7.29, 3.48, 14.33], [-0.0, 1.16, 15.04], [-5.85, 3.49, 16.94], [-7.46, 1.16, 17.51], [-4.4, 1.22, 31.35], [-2.21, 3.54, 31.49], [-2.2, 1.22, 29.09], [-4.4, 3.54, 29.1], [-4.4, 1.22, 26.74], [-2.2, 3.54, 26.74], [-2.18, 1.22, 24.48], [-4.4, 3.54, 24.47], [-4.4, 1.22, 22.31], [-2.19, 3.54, 22.11], [-2.38, 1.23, 20.03], [-4.41, 3.53, 19.7], [-0.01, 1.22, 31.35], [-6.6, 3.54, 31.49], [-6.6, 1.22, 29.09], [-0.01, 3.54, 29.1], [-0.0, 1.22, 26.74], [-6.6, 3.54, 26.74], [-6.62, 1.22, 24.48], [-0.01, 3.54, 24.41], [-0.01, 1.22, 22.09], [-6.62, 3.54, 22.11], [-6.44, 1.23, 20.03], [-0.01, 3.51, 19.39]], "largest_force_eV_per_A": 0.052}, "run_times": ["structure search with the learned potential PET-MAD and D3 (54 atoms): 123 s on 16 vCPUs (AMD EPYC).", "r²SCAN+rVV10 relaxation of a slab in our DFT code, 5 runs (24 to 54 atoms): 23 to 415 s each on 16 vCPUs (AMD EPYC, Intel Xeon).", "r²SCAN+rVV10 single point of a slab in our DFT code, 5 runs (24 to 54 atoms): 16 to 161 s each on 16 vCPUs (AMD EPYC)."]}